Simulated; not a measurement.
{"formula": "CaNiSi2O6", "space_group": "C2/c", "property": "orbital make-up of the electronic states", "method": {"name": "r²SCAN+U (U = 2.4 eV on Ni), with Löwdin's projections of the states", "program": "our DFT code", "known_error": "In our tests on eleven compounds of Cr to Ni, VASP's U, which acts on other orbitals than our DFT code's, gave the d states 1 to 9 points more of the valence edge, in one made the lowest empty state another band's, and moved the d states' centre up by up to 0.4 eV and the anion's p down by up to 0.6 in the five where those were compared, while another choice of orbitals often changes a share by 10 to 60% of itself."}, "notes": ["Our DFT code projects the states on free atoms' orbitals, made orthogonal by Löwdin's method, and our own script averages over energy, so counts and shares are approximate.", "A shell's centre is the mean energy of the middle 80% of its filled states, over all its element's atoms, and its marks are the means around their 10% and 90% points. Its count includes its share of the bonds, so a formally empty shell has one too.", "What a shell has below the lowest energy that is counted, as in the 2s bands of N, O and F, is left out, so its count can be short.", "Energies are from the valence-band top, and states are counted down to −12 eV. A shell may have gaps between its marks, so its centre is a mean and needn't be a level. Weight in a distant band can pull a mark far out, and the centre too.", "The U lowers the filled states of the shell that it acts on and raises the empty ones, so these figures depend on its size.", "The shares of the highest filled and the lowest empty state are means over any states that are degenerate with them. Those within 0.3 eV can differ, since a flatter band nearby can outweigh that state.", "The rest of the states lies in shells that aren't named, such as most elements' outer s, or in no orbital, as between the atoms. Most metals' empty p shells aren't projected on, so their neighbours' counts and shares take in part of that weight.", "The empty d shell of Ca is projected on for the shares, and not for the counts.", "The d shell of Ca is wide enough to take in part of the neighbours' states, so its weight in the filled states can be too high.", "The remaining notes are on the crystal's structure and ground state.", "In our tests on oxides of divalent Mn or Ni, the gap in r²SCAN with a U was mostly too narrow, by up to 1.8 eV.", "r²SCAN+U can choose the wrong magnetic order, or give one to a crystal that really has none."], "values": {"filled_shells": {"Ni 3d": {"electrons_per_atom": 8.2, "centre_eV": -2.02, "lower_mark_eV": -4.8, "upper_mark_eV": -0.4}, "Si 3p": {"electrons_per_atom": 0.9, "centre_eV": -4.95, "lower_mark_eV": -7.5, "upper_mark_eV": -1.9}, "O 2p": {"electrons_per_atom": 5.2, "centre_eV": -3.18, "lower_mark_eV": -6.4, "upper_mark_eV": -0.8}}, "shares_within_0.3_eV_of_the_valence_band_top_percent": {"O 2p": 68, "Ni 3d": 27, "Si 3p": 1, "Ca 3d": 1, "the rest": 3}, "shares_within_0.3_eV_of_the_conduction_band_bottom_percent": {"Ni 3d": 85, "O 2p": 8, "Si 3p": 2, "Ca 3d": 1, "the rest": 4}, "shares_of_the_highest_filled_state_percent": {"O 2p": 70, "Ni 3d": 25, "Si 3p": 1, "Ca 3d": 1, "the rest": 2}, "shares_of_the_lowest_empty_state_percent": {"Ni 3d": 82, "O 2p": 8, "Si 3p": 2, "the rest": 8}}, "structure": {"cell": {"a": 9.764, "b": 8.89, "c": 5.24, "beta": 105.92}, "sites": [["Ca", "4e", 0, 0.2024, 0.25], ["Ni", "4e", 0, 0.5908, 0.25], ["Si", "8f", 0.2128, 0.0931, 0.7719], ["O", "8f", 0.1161, 0.413, 0.143], ["O", "8f", 0.1396, 0.2511, 0.6799], ["O", "8f", 0.1486, 0.0187, 0.0067]], "relaxed_in": "r²SCAN+U (U = 2.4 eV on Ni)", "starting_structure": "a measured one from the Crystallography Open Database"}, "ground_state": {"method": "r²SCAN+U", "program": "our DFT code", "energy_above_hull_meV_per_atom": 0, "magnetic_order": "antiferromagnetic"}, "run_times": {"this_property": ["Our DFT code, r²SCAN+U single point with density of states, 2 runs (40 atoms, 45 k-points, 462-point k-mesh for the density of states, spin-polarised): 80 s to 2.0 min each on 16 vCPUs (AMD EPYC).", "Of these, the runs added for the analysis of the shells used 21 vCPU-minutes.", "Of these, the runs added for the analysis of the band edges used 32 vCPU-minutes."]}}